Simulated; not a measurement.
{"formula": "CaRuO4F", "space_group": "C2/m", "property": "altermagnetism and spin splitting", "method": {"name": "r²SCAN", "program": "dft", "known_error": "Its classing of a given order agreed with a second analysis for all 137 antiferromagnets in our tests, so it is as sure as the calculated order and structure."}, "notes": ["These values belong to the calculated collinear order, which may well not be the real one, and another order would have others.", "The remaining notes are on the crystal's structure and ground state.", "r²SCAN can choose the wrong magnetic order, or give one to a crystal that really has none."], "caution": "The crystal's structure or ground state is in some doubt; see the notes after the results.", "structure": {"cell": {"a": 9.287, "b": 7.473, "c": 6.97, "beta": 104.52}, "sites": [["Ca", "4i", 0.1861, 0, 0.1093], ["Ru", "4i", 0.3532, 0, 0.7193], ["O", "4i", 0.2385, 0, 0.4872], ["O", "4i", 0.4596, 0, 0.2606], ["O", "8j", 0.187, 0.3191, 0.146], ["F", "4i", 0.0294, 0, 0.8221]], "relaxed_in": "r²SCAN", "starting_structure": "a calculated one from the Alexandria database"}, "values": {"is_altermagnet": false, "largest_spin_moment_within_a_sphere_μB": 0.36}, "ground_state": {"method": "r²SCAN", "program": "dft", "energy_above_hull_meV_per_atom": 152, "magnetic_order": "antiferromagnetic"}, "notes_on_the_results": {"notes": ["In the calculated order, spins are opposed in all of the Ru–Ru pairs at 4.17 Å and in all at 4.58 Å. The real crystal's pattern can be another.", "It isn't an altermagnet, since an inversion takes one spin's atoms to the other's, which makes the two spins' bands the same at every k-point. None of the orders that were searched is one.", "The remaining notes are on the crystal's structure and ground state.", "Against the structure on which the magnetic orders were first compared, the lowest one's relaxation strains the crystal by up to 1.8% and shifts atoms by up to 0.10 Å.", "Without a U, the gap in r²SCAN of a compound with moments on an open d shell can be several times too narrow.", "The ground state leaves out spin–orbit coupling, which is strong on Ru, and can change or remove the moments, and with them the order and any gap."]}}